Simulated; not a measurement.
{"material": "amorphous Si₀.₆Sr₀.₄O₀.₉₇N₀.₄₂ on InGaSb₂", "family": "amorphous insulators on silicon, germanium and other cubic channels", "design": {"channel": "InGaSb2", "host": "Si", "guest": "Sr", "share": 0.4, "nitrogen": 0.3}, "what": "one periodic stack of amorphous Si₀.₆Sr₀.₄O₀.₉₇N₀.₄₂ and InGaSb₂(001), with two interfaces", "formula": "Ga24In24Sr31N36O83Sb40Si47", "method": "A stack is periodic, with two abrupt interfaces on InGaSb₂(001), and has no native oxide, interlayer, hydrogen or fixed charge. Both of the channel's faces end in Ga and In. The insulator has just enough extra anions to take the electrons of the faces' cut bonds. The channel is an unstrained, ordered cell of eight atoms, and not a random alloy. The insulator was melted and quenched between the faces by the learned potential PET-MAD, with every mass set to 25 u, under restraints that keep the channel whole, its back bonds free of anions, the anions apart and the film unpolarised. Then r²SCAN relaxed it for up to about eight steps at one k-point, with the channel's inner planes held, and lined up the two sides by the potentials at their atoms. The insulator's edges are medians over 6 cells of the glass alone, which PET-MAD quenched and r²SCAN relaxed. They are from PBE0 with 1/ε∞ of exact exchange, in one snapshot of PET-MAD's zero-point and 300 K vibrations. The channel's edges are HSE06's at r²SCAN's lattice, with the valence edge raised as spin–orbit coupling raises r²SCAN's. The code is our DFT code, but for the channel's lattice and spin–orbit shift and the glass's ε∞, which are VASP's.", "check_against_measurements": {"summary": "This method failed its check, against internal photoemission from one group on 12 channels and photoemission from seven groups on silicon. Between channels, a change in the insulator's conduction edge over the channel's valence edge was 0.68 eV off (root mean square), where 0.5 was allowed and predicting no change gives 0.70. A change of insulator was 0.69 eV off for electrons, against 0.64, and 0.87 for holes, against 0.92. Without silica, both were about twice as far off as predicting no change. Against internal photoemission, the conduction edges of insulators other than silica lay 0.5 eV too low on silicon, on average, and 0.5 eV too high on germanium. Barriers for holes were 0.7 eV too high on average, and Al₂O₃'s and HfO₂'s on silicon 0.9 to 2.3 eV too high. Nine of the alloy channels weren't compared, SiGe among them. The channel's gap, which the barrier for electrons subtracts, is unchecked, as are the density, the permittivity and the bonds.", "properties": {}}, "caveats": ["The potential feels no long-range field, and it sets where the ions near the interface end up, and so the interface's dipole. Melting eight pairs again in r²SCAN moved their mean barriers by up to 0.7 eV, and the standard errors leave that out.", "A stack has a gap if r²SCAN gives it over 0.3 eV at its one k-point. The others are averaged in, and the mean is unsound if they are the majority.", "By our own rule, a cell is partly crystallised if its cations' strongest Bragg peak is over half a perfect crystal's. Glassy ones have 0.15 to 0.4 of it, and some lie between.", "The hybrid's gaps of these glasses can miss those of real films by about 2 eV either way. Silica's is 9.9 eV against a measured 8.9 (Afanas'ev and Stesmans, 2000)."], "caution": "Some of these results are doubtful; see the notes after them.", "this_stack": {"electron_barrier_ev": 3.526, "hole_barrier_ev": 2.175, "r2scan_gap_at_one_k_point_ev": 0.047}, "mean_of_all_stacks": {"electron_barrier_ev": 3.339, "hole_barrier_ev": 2.367, "percent_with_a_gap": 60.0}, "partly_crystallised": false, "strongest_bragg_peak_of_the_cations": 0.108, "mean_atom_of_the_channel_faces": {"bonds_to_insulator_anions": 1.75, "bonds_to_insulator_cations": 0.25, "bonds_along_the_face": 0.125, "share_with_under_four_bonds": 0.188}, "largest_force_left_ev_angstrom": 0.162, "quench_ps": 13.8, "structure_from_learned_potential": {"lattice_angstrom": [[12.697, 0.0, 0.0], [0.0, 12.697, 0.0], [0.0, 0.0, 36.861]], "sites_fractional": [["Ga", 0.0046, 0.9639, 0.4325], ["In", 0.2834, 0.2728, 0.4318], ["Ga", 0.034, 0.5513, 0.4175], ["In", 0.2458, 0.7116, 0.4269], ["Ga", 0.4677, 0.976, 0.4321], ["In", 0.7392, 0.2131, 0.4193], ["Ga", 0.5136, 0.4898, 0.4386], ["In", 0.762, 0.795, 0.4449], ["Sb", 0.1202, 0.3765, 0.3914], ["Sb", 0.3834, 0.1242, 0.3865], ["Sb", 0.1261, 0.8607, 0.3872], ["Sb", 0.4016, 0.6083, 0.3884], ["Sb", 0.6162, 0.37, 0.3882], ["Sb", 0.9049, 0.1097, 0.3874], ["Sb", 0.6141, 0.8731, 0.3919], ["Sb", 0.867, 0.6431, 0.3911], ["Ga", 0.0021, 0.2492, 0.3445], ["In", 0.2476, 0.0002, 0.3444], ["Ga", 0.9961, 0.7491, 0.3447], ["In", 0.2542, 0.5006, 0.3447], ["Ga", 0.4985, 0.2492, 0.3436], ["In", 0.7486, 0.9974, 0.3461], ["Ga", 0.5043, 0.7487, 0.3458], ["In", 0.7504, 0.5015, 0.3458], ["Sb", 0.1164, 0.125, 0.3014], ["Sb", 0.3836, 0.375, 0.3014], ["Sb", 0.1164, 0.625, 0.3014], ["Sb", 0.3836, 0.875, 0.3014], ["Sb", 0.6164, 0.125, 0.3014], ["Sb", 0.8836, 0.375, 0.3014], ["Sb", 0.6164, 0.625, 0.3014], ["Sb", 0.8836, 0.875, 0.3014], ["Ga", 0.0, 0.0, 0.2583], ["In", 0.25, 0.25, 0.2583], ["Ga", 0.0, 0.5, 0.2583], ["In", 0.25, 0.75, 0.2583], ["Ga", 0.5, 0.0, 0.2583], ["In", 0.75, 0.25, 0.2583], ["Ga", 0.5, 0.5, 0.2583], ["In", 0.75, 0.75, 0.2583], ["Sb", 0.1164, 0.375, 0.2153], ["Sb", 0.3836, 0.125, 0.2153], ["Sb", 0.1164, 0.875, 0.2153], ["Sb", 0.3836, 0.625, 0.2153], ["Sb", 0.6164, 0.375, 0.2153], ["Sb", 0.8836, 0.125, 0.2153], ["Sb", 0.6164, 0.875, 0.2153], ["Sb", 0.8836, 0.625, 0.2153], ["Ga", 0.0, 0.25, 0.1722], ["In", 0.25, 0.0, 0.1722], ["Ga", 0.0, 0.75, 0.1722], ["In", 0.25, 0.5, 0.1722], ["Ga", 0.5, 0.25, 0.1722], ["In", 0.75, 0.0, 0.1722], ["Ga", 0.5, 0.75, 0.1722], ["In", 0.75, 0.5, 0.1722], ["Sb", 0.1164, 0.125, 0.1292], ["Sb", 0.3836, 0.375, 0.1292], ["Sb", 0.1164, 0.625, 0.1292], ["Sb", 0.3836, 0.875, 0.1292], ["Sb", 0.6164, 0.125, 0.1292], ["Sb", 0.8836, 0.375, 0.1292], ["Sb", 0.6164, 0.625, 0.1292], ["Sb", 0.8836, 0.875, 0.1292], ["Ga", 0.0001, 0.9993, 0.087], ["In", 0.2491, 0.2562, 0.0858], ["Ga", 0.9968, 0.5077, 0.0846], ["In", 0.2582, 0.7388, 0.0838], ["Ga", 0.5023, 0.999, 0.0872], ["In", 0.7469, 0.2547, 0.0859], ["Ga", 0.4957, 0.5051, 0.0844], ["In", 0.7441, 0.7577, 0.0868], ["Sb", 0.1238, 0.3879, 0.0392], ["Sb", 0.3875, 0.1271, 0.0462], ["Sb", 0.1107, 0.8667, 0.0467], ["Sb", 0.3827, 0.6154, 0.036], ["Sb", 0.6298, 0.3956, 0.0431], ["Sb", 0.8764, 0.1189, 0.0455], ["Sb", 0.6325, 0.8984, 0.0425], ["Sb", 0.8873, 0.6467, 0.0457], ["Ga", 0.0375, 0.211, 0.0149], ["In", 0.2371, 0.005, 0.0097], ["Ga", 0.9482, 0.8115, 0.0011], ["In", 0.2092, 0.5134, 0.979], ["Ga", 0.5424, 0.2309, 0.014], ["In", 0.8026, 0.9715, 0.9917], ["Ga", 0.5496, 0.7336, 0.0098], ["In", 0.7594, 0.5387, 0.9976], ["Si", 0.464, 0.2035, 0.7377], ["N", 0.4415, 0.7332, 0.7035], ["Si", 0.2575, 0.5684, 0.7913], ["O", 0.2942, 0.9534, 0.9577], ["O", 0.6247, 0.3742, 0.5718], ["Si", 0.6795, 0.782, 0.6226], ["O", 0.9374, 0.6289, 0.6479], ["O", 0.687, 0.742, 0.7932], ["Si", 0.911, 0.6577, 0.8473], ["O", 0.0096, 0.6531, 0.5484], ["Si", 0.5981, 0.6674, 0.8087], ["Sr", 0.3418, 0.2913, 0.8989], ["N", 0.4699, 0.5364, 0.5767], ["Si", 0.3198, 0.8404, 0.4877], ["Sr", 0.2726, 0.8013, 0.5702], ["Sr", 0.2621, 0.3324, 0.7503], ["O", 0.555, 0.0445, 0.6533], ["N", 0.7032, 0.0422, 0.8003], ["O", 0.2407, 0.3696, 0.5801], ["Si", 0.2805, 0.0528, 0.7118], ["Si", 0.9794, 0.5618, 0.6839], ["O", 0.5366, 0.2629, 0.4825], ["Si", 0.5996, 0.6955, 0.9427], ["Sr", 0.1793, 0.5436, 0.8794], ["Sr", 0.8741, 0.0543, 0.4998], ["N", 0.7612, 0.2372, 0.6705], ["Sr", 0.7685, 0.2795, 0.6037], ["O", 0.7474, 0.9885, 0.5435], ["Sr", 0.6018, 0.8457, 0.5428], ["O", 0.5501, 0.2241, 0.7038], ["Sr", 0.3816, 0.5685, 0.5152], ["N", 0.7767, 0.0226, 0.6503], ["O", 0.2772, 0.9658, 0.7442], ["N", 0.5194, 0.0434, 0.4707], ["O", 0.1498, 0.7245, 0.9086], ["O", 0.5292, 0.8005, 0.9581], ["Si", 0.7907, 0.6405, 0.8994], ["O", 0.1827, 0.0718, 0.5318], ["N", 0.9892, 0.5619, 0.773], ["Si", 0.0681, 0.1078, 0.9503], ["Sr", 0.7411, 0.91, 0.7025], ["Si", 0.977, 0.8501, 0.7942], ["N", 0.6818, 0.7088, 0.9079], ["O", 0.0231, 0.4458, 0.6684], ["O", 0.0057, 0.7671, 0.9582], ["Sr", 0.8186, 0.6668, 0.7509], ["N", 0.692, 0.3895, 0.8658], ["N", 0.6079, 0.1518, 0.9815], ["O", 0.0388, 0.3112, 0.5881], ["O", 0.8603, 0.9782, 0.8786], ["Si", 0.9017, 0.2717, 0.9336], ["Si", 0.7205, 0.4852, 0.835], ["O", 0.9005, 0.4542, 0.9848], ["O", 0.8906, 0.1568, 0.7938], ["O", 0.0651, 0.0338, 0.4722], ["O", 0.1983, 0.2436, 0.8059], ["O", 0.317, 0.0061, 0.6733], ["Si", 0.6573, 0.0176, 0.6287], ["N", 0.9154, 0.1635, 0.6206], ["Sr", 0.9175, 0.9575, 0.5992], ["O", 0.4108, 0.5806, 0.8731], ["Si", 0.1141, 0.3613, 0.6784], ["O", 0.3225, 0.4927, 0.9297], ["N", 0.0741, 0.6304, 0.706], ["O", 0.2647, 0.9723, 0.5888], ["O", 0.3189, 0.714, 0.4778], ["O", 0.6212, 0.6014, 0.7157], ["Si", 0.1077, 0.5782, 0.5557], ["N", 0.4201, 0.3531, 0.5374], ["O", 0.5023, 0.2664, 0.8642], ["O", 0.1876, 0.3504, 0.8685], ["O", 0.08, 0.293, 0.7175], ["O", 0.3997, 0.4097, 0.4626], ["O", 0.1126, 0.5169, 0.5972], ["O", 0.9731, 0.0296, 0.9356], ["Si", 0.6975, 0.1832, 0.95], ["Si", 0.3441, 0.2937, 0.5719], ["O", 0.3718, 0.1198, 0.9241], ["Si", 0.4385, 0.5251, 0.9123], ["Sr", 0.5534, 0.4573, 0.7599], ["O", 0.1077, 0.6335, 0.4478], ["O", 0.3532, 0.899, 0.4493], ["Sr", 0.8239, 0.6409, 0.5707], ["O", 0.4295, 0.3397, 0.6035], ["Si", 0.3871, 0.9159, 0.8624], ["O", 0.6326, 0.7599, 0.6662], ["Sr", 0.2, 0.0419, 0.7983], ["O", 0.5238, 0.1211, 0.7672], ["Si", 0.6338, 0.053, 0.7605], ["N", 0.6113, 0.5427, 0.8165], ["O", 0.5981, 0.9438, 0.7431], ["N", 0.8893, 0.9365, 0.7746], ["O", 0.19, 0.6524, 0.7659], ["N", 0.7553, 0.0582, 0.941], ["O", 0.3717, 0.962, 0.8222], ["N", 0.5144, 0.5812, 0.6507], ["O", 0.4468, 0.3087, 0.7607], ["Sr", 0.8944, 0.3684, 0.752], ["Sr", 0.3857, 0.0601, 0.5203], ["O", 0.2218, 0.6265, 0.5489], ["O", 0.1082, 0.1143, 0.5962], ["Sr", 0.7085, 0.4779, 0.6779], ["N", 0.6459, 0.65, 0.9834], ["Si", 0.6871, 0.6009, 0.4944], ["Sr", 0.3314, 0.7654, 0.9387], ["O", 0.931, 0.3861, 0.918], ["N", 0.0141, 0.3686, 0.8184], ["Si", 0.9074, 0.7582, 0.6521], ["Si", 0.5138, 0.6341, 0.6064], ["N", 0.7206, 0.165, 0.4709], ["O", 0.8995, 0.8874, 0.4569], ["Sr", 0.4362, 0.8541, 0.7595], ["Si", 0.2179, 0.0821, 0.576], ["O", 0.0048, 0.8382, 0.6435], ["Si", 0.1167, 0.9787, 0.51], ["O", 0.1946, 0.6781, 0.9754], ["O", 0.0943, 0.4572, 0.5364], ["Si", 0.0374, 0.2063, 0.6159], ["Si", 0.2804, 0.0348, 0.9232], ["N", 0.1765, 0.4745, 0.8084], ["Si", 0.6831, 0.2332, 0.7074], ["O", 0.3467, 0.5224, 0.7649], ["Si", 0.1455, 0.3425, 0.8269], ["N", 0.8132, 0.7796, 0.6205], ["Si", 0.1174, 0.4018, 0.5757], ["N", 0.6324, 0.6871, 0.5932], ["Si", 0.0617, 0.1731, 0.6945], ["O", 0.1499, 0.0894, 0.7107], ["Sr", 0.8538, 0.284, 0.8413], ["Sr", 0.3204, 0.5076, 0.6226], ["O", 0.4971, 0.9568, 0.8793], ["Si", 0.0375, 0.4974, 0.8088], ["O", 0.7619, 0.5282, 0.5189], ["N", 0.4844, 0.7259, 0.8152], ["O", 0.0713, 0.9104, 0.8161], ["Si", 0.0946, 0.6827, 0.946], ["Si", 0.5921, 0.3324, 0.886], ["O", 0.2844, 0.9584, 0.8873], ["O", 0.8834, 0.1847, 0.9006], ["Si", 0.8337, 0.0479, 0.7882], ["Si", 0.8508, 0.1327, 0.661], ["O", 0.009, 0.2265, 0.9537], ["Si", 0.6976, 0.1018, 0.5534], ["N", 0.7989, 0.5842, 0.8562], ["Sr", 0.7399, 0.8625, 0.842], ["O", 0.6978, 0.3456, 0.7287], ["Sr", 0.0357, 0.9067, 0.704], ["O", 0.66, 0.1125, 0.5957], ["Si", 0.9379, 0.4927, 0.9451], ["Sr", 0.5311, 0.9987, 0.9431], ["O", 0.7077, 0.1239, 0.7323], ["O", 0.875, 0.779, 0.695], ["O", 0.5894, 0.1245, 0.5297], ["Si", 0.5957, 0.1398, 0.4838], ["N", 0.6268, 0.8992, 0.6094], ["O", 0.781, 0.1955, 0.5449], ["N", 0.7209, 0.728, 0.4948], ["O", 0.37, 0.7867, 0.8708], ["N", 0.9478, 0.1089, 0.6933], ["O", 0.288, 0.6449, 0.8259], ["O", 0.8721, 0.5263, 0.706], ["O", 0.5078, 0.4175, 0.9095], ["O", 0.7905, 0.4323, 0.8026], ["O", 0.4899, 0.6209, 0.9346], ["Sr", 0.6979, 0.3481, 0.511], ["N", 0.1955, 0.874, 0.5014], ["Si", 0.398, 0.6827, 0.8451], ["O", 0.799, 0.2628, 0.9595], ["O", 0.9027, 0.7093, 0.89], ["Sr", 0.0261, 0.8629, 0.8811], ["Si", 0.0653, 0.6505, 0.7508], ["Sr", 0.4482, 0.8773, 0.6511], ["N", 0.0606, 0.5499, 0.9427], ["O", 0.4139, 0.7214, 0.6058], ["Si", 0.5048, 0.4109, 0.5726], ["N", 0.3193, 0.1691, 0.5767], ["O", 0.1625, 0.0907, 0.9206], ["O", 0.8341, 0.5654, 0.9333], ["O", 0.4032, 0.8595, 0.5212], ["N", 0.9131, 0.7662, 0.8224], ["Si", 0.4224, 0.3144, 0.4928], ["Sr", 0.4159, 0.1625, 0.6502], ["O", 0.6384, 0.2394, 0.9151], ["O", 0.2275, 0.4187, 0.6822], ["Sr", 0.0279, 0.7602, 0.4947], ["Sr", 0.2855, 0.6138, 0.7085], ["Si", 0.546, 0.6679, 0.686], ["O", 0.3268, 0.2323, 0.4848], ["N", 0.3488, 0.1645, 0.7209], ["O", 0.0153, 0.5787, 0.845], ["N", 0.1021, 0.2434, 0.655], ["Sr", 0.5267, 0.1059, 0.8346], ["N", 0.1164, 0.1046, 0.9923], ["O", 0.0254, 0.7762, 0.7594], ["Si", 0.8617, 0.0564, 0.912], ["O", 0.0126, 0.9413, 0.5328], ["N", 0.5819, 0.537, 0.4792]]}, "structure_after_r2scan": {"lattice_angstrom": [[12.697, 0.0, 0.0], [0.0, 12.697, 0.0], [0.0, 0.0, 36.861]], "sites_fractional": [["Ga", 0.9909, 0.9611, 0.4321], ["In", 0.2724, 0.2689, 0.4291], ["Ga", 0.0219, 0.5433, 0.4174], ["In", 0.2302, 0.7043, 0.426], ["Ga", 0.459, 0.9726, 0.4318], ["In", 0.7331, 0.2109, 0.4199], ["Ga", 0.5037, 0.4811, 0.4378], ["In", 0.7493, 0.7869, 0.4424], ["Sb", 0.1125, 0.3733, 0.3899], ["Sb", 0.3817, 0.1244, 0.3861], ["Sb", 0.119, 0.8597, 0.3877], ["Sb", 0.3945, 0.6081, 0.389], ["Sb", 0.6121, 0.3671, 0.388], ["Sb", 0.8988, 0.1104, 0.3874], ["Sb", 0.6052, 0.8717, 0.3908], ["Sb", 0.8626, 0.6424, 0.3894], ["Ga", 0.998, 0.246, 0.3436], ["In", 0.2451, 0.9977, 0.3449], ["Ga", 0.9954, 0.7484, 0.344], ["In", 0.2513, 0.4977, 0.3447], ["Ga", 0.4967, 0.2474, 0.3429], ["In", 0.7448, 0.9944, 0.3461], ["Ga", 0.5001, 0.7454, 0.3451], ["In", 0.7472, 0.4983, 0.3455], ["Sb", 0.1164, 0.125, 0.3014], ["Sb", 0.3836, 0.375, 0.3014], ["Sb", 0.1164, 0.625, 0.3014], ["Sb", 0.3836, 0.875, 0.3014], ["Sb", 0.6164, 0.125, 0.3014], ["Sb", 0.8836, 0.375, 0.3014], ["Sb", 0.6164, 0.625, 0.3014], ["Sb", 0.8836, 0.875, 0.3014], ["Ga", 0.0, 0.0, 0.2583], ["In", 0.25, 0.25, 0.2583], ["Ga", 0.0, 0.5, 0.2583], ["In", 0.25, 0.75, 0.2583], ["Ga", 0.5, 0.0, 0.2583], ["In", 0.75, 0.25, 0.2583], ["Ga", 0.5, 0.5, 0.2583], ["In", 0.75, 0.75, 0.2583], ["Sb", 0.1164, 0.375, 0.2153], ["Sb", 0.3836, 0.125, 0.2153], ["Sb", 0.1164, 0.875, 0.2153], ["Sb", 0.3836, 0.625, 0.2153], ["Sb", 0.6164, 0.375, 0.2153], ["Sb", 0.8836, 0.125, 0.2153], ["Sb", 0.6164, 0.875, 0.2153], ["Sb", 0.8836, 0.625, 0.2153], ["Ga", 0.0, 0.25, 0.1722], ["In", 0.25, 0.0, 0.1722], ["Ga", 0.0, 0.75, 0.1722], ["In", 0.25, 0.5, 0.1722], ["Ga", 0.5, 0.25, 0.1722], ["In", 0.75, 0.0, 0.1722], ["Ga", 0.5, 0.75, 0.1722], ["In", 0.75, 0.5, 0.1722], ["Sb", 0.1164, 0.125, 0.1292], ["Sb", 0.3836, 0.375, 0.1292], ["Sb", 0.1164, 0.625, 0.1292], ["Sb", 0.3836, 0.875, 0.1292], ["Sb", 0.6164, 0.125, 0.1292], ["Sb", 0.8836, 0.375, 0.1292], ["Sb", 0.6164, 0.625, 0.1292], ["Sb", 0.8836, 0.875, 0.1292], ["Ga", 0.0001, 0.9988, 0.0864], ["In", 0.2475, 0.2577, 0.0851], ["Ga", 0.9958, 0.5082, 0.0842], ["In", 0.2562, 0.7399, 0.0834], ["Ga", 0.5002, 0.0004, 0.0869], ["In", 0.7466, 0.2551, 0.0856], ["Ga", 0.495, 0.5046, 0.0842], ["In", 0.7454, 0.7567, 0.0863], ["Sb", 0.1182, 0.3857, 0.0382], ["Sb", 0.3839, 0.1254, 0.0453], ["Sb", 0.1054, 0.8628, 0.0449], ["Sb", 0.3795, 0.614, 0.0357], ["Sb", 0.6275, 0.3941, 0.0424], ["Sb", 0.8718, 0.1159, 0.0445], ["Sb", 0.6277, 0.8952, 0.0418], ["Sb", 0.8859, 0.6442, 0.0437], ["Ga", 0.0315, 0.2105, 0.0141], ["In", 0.2315, 0.0047, 0.0088], ["Ga", 0.9411, 0.8104, 0.9989], ["In", 0.2046, 0.513, 0.979], ["Ga", 0.5378, 0.2303, 0.013], ["In", 0.7933, 0.9699, 0.9906], ["Ga", 0.5436, 0.731, 0.0088], ["In", 0.7519, 0.5353, 0.9969], ["Si", 0.4466, 0.199, 0.7377], ["N", 0.4144, 0.7332, 0.6978], ["Si", 0.2444, 0.5644, 0.7893], ["O", 0.2871, 0.9528, 0.9562], ["O", 0.6018, 0.3678, 0.573], ["Si", 0.6541, 0.7692, 0.6189], ["O", 0.9117, 0.6221, 0.6493], ["O", 0.671, 0.7498, 0.7906], ["Si", 0.9017, 0.6555, 0.846], ["O", 0.9874, 0.6355, 0.5453], ["Si", 0.5855, 0.6709, 0.806], ["Sr", 0.3335, 0.291, 0.8981], ["N", 0.4416, 0.5259, 0.5729], ["Si", 0.3029, 0.838, 0.4841], ["Sr", 0.2396, 0.7932, 0.562], ["Sr", 0.2429, 0.3271, 0.7489], ["O", 0.5326, 0.0269, 0.6518], ["N", 0.6917, 0.037, 0.7991], ["O", 0.216, 0.3496, 0.574], ["Si", 0.2593, 0.0508, 0.711], ["Si", 0.9612, 0.5552, 0.6844], ["O", 0.5194, 0.2519, 0.4788], ["Si", 0.5921, 0.6938, 0.9417], ["Sr", 0.1696, 0.5387, 0.8787], ["Sr", 0.8597, 0.0501, 0.5003], ["N", 0.739, 0.228, 0.6689], ["Sr", 0.7516, 0.2717, 0.6032], ["O", 0.7275, 0.9834, 0.5416], ["Sr", 0.5809, 0.8414, 0.5384], ["O", 0.5323, 0.2165, 0.703], ["Sr", 0.3595, 0.557, 0.5117], ["N", 0.7528, 0.0127, 0.651], ["O", 0.2547, 0.965, 0.7437], ["N", 0.5153, 0.0266, 0.4724], ["O", 0.1435, 0.7193, 0.9074], ["O", 0.5212, 0.7976, 0.958], ["Si", 0.7835, 0.6411, 0.8985], ["O", 0.1715, 0.0464, 0.5334], ["N", 0.9806, 0.5588, 0.7724], ["Si", 0.0597, 0.1058, 0.95], ["Sr", 0.6861, 0.8881, 0.6985], ["Si", 0.968, 0.8467, 0.7942], ["N", 0.6758, 0.7108, 0.9075], ["O", 0.0007, 0.4415, 0.6659], ["O", 0.0002, 0.7664, 0.9561], ["Sr", 0.813, 0.6608, 0.7564], ["N", 0.6791, 0.3906, 0.8628], ["N", 0.595, 0.154, 0.978], ["O", 0.0145, 0.2862, 0.5818], ["O", 0.8548, 0.9778, 0.8776], ["Si", 0.8932, 0.2704, 0.9329], ["Si", 0.7121, 0.4869, 0.833], ["O", 0.8914, 0.4502, 0.9831], ["O", 0.8677, 0.1652, 0.789], ["O", 0.0482, 0.0292, 0.473], ["O", 0.1832, 0.2385, 0.804], ["O", 0.2964, 0.0059, 0.6723], ["Si", 0.6365, 0.0072, 0.6271], ["N", 0.8939, 0.1474, 0.6193], ["Sr", 0.8896, 0.9434, 0.5996], ["O", 0.402, 0.5749, 0.8707], ["Si", 0.0923, 0.3563, 0.6748], ["O", 0.3153, 0.492, 0.9287], ["N", 0.0586, 0.623, 0.7048], ["O", 0.2508, 0.9533, 0.5926], ["O", 0.3109, 0.7107, 0.4756], ["O", 0.5764, 0.5755, 0.7054], ["Si", 0.083, 0.557, 0.5518], ["N", 0.4035, 0.3356, 0.536], ["O", 0.4912, 0.2666, 0.8621], ["O", 0.1801, 0.3462, 0.8669], ["O", 0.0619, 0.2911, 0.7143], ["O", 0.3861, 0.4012, 0.4611], ["O", 0.0818, 0.4913, 0.5925], ["O", 0.9643, 0.0272, 0.9357], ["Si", 0.6879, 0.1824, 0.9474], ["Si", 0.3242, 0.277, 0.5703], ["O", 0.3614, 0.1159, 0.9198], ["Si", 0.4306, 0.5234, 0.9107], ["Sr", 0.5302, 0.4557, 0.7592], ["O", 0.0955, 0.625, 0.4476], ["O", 0.3386, 0.9, 0.4467], ["Sr", 0.8101, 0.6208, 0.5749], ["O", 0.403, 0.3321, 0.6022], ["Si", 0.3738, 0.9092, 0.8613], ["O", 0.6047, 0.7428, 0.6614], ["Sr", 0.1859, 0.0377, 0.7993], ["O", 0.5102, 0.1223, 0.7679], ["Si", 0.6162, 0.0471, 0.7609], ["N", 0.6086, 0.5466, 0.8116], ["O", 0.5701, 0.9388, 0.7455], ["N", 0.8884, 0.9425, 0.7754], ["O", 0.1788, 0.6495, 0.7636], ["N", 0.7466, 0.0574, 0.9396], ["O", 0.3587, 0.9549, 0.821], ["N", 0.447, 0.5999, 0.6441], ["O", 0.428, 0.3071, 0.7587], ["Sr", 0.8846, 0.3529, 0.754], ["Sr", 0.371, 0.0566, 0.5184], ["O", 0.1993, 0.6039, 0.5481], ["O", 0.0919, 0.0963, 0.5965], ["Sr", 0.7069, 0.4594, 0.6806], ["N", 0.6385, 0.6463, 0.9823], ["Si", 0.6719, 0.5927, 0.4949], ["Sr", 0.3234, 0.7635, 0.9374], ["O", 0.923, 0.3841, 0.9167], ["N", 0.0029, 0.3652, 0.8182], ["Si", 0.8766, 0.7505, 0.6541], ["Si", 0.4799, 0.6338, 0.5981], ["N", 0.7085, 0.1592, 0.4707], ["O", 0.8839, 0.8833, 0.4549], ["Sr", 0.4054, 0.8527, 0.7596], ["Si", 0.2041, 0.0621, 0.5779], ["O", 0.9709, 0.8344, 0.6467], ["Si", 0.0996, 0.9643, 0.5086], ["O", 0.1877, 0.6765, 0.9744], ["O", 0.0696, 0.4379, 0.531], ["Si", 0.0165, 0.1895, 0.6136], ["Si", 0.2696, 0.0312, 0.9212], ["N", 0.1655, 0.469, 0.8062], ["Si", 0.6649, 0.2225, 0.7072], ["O", 0.3332, 0.5198, 0.7622], ["Si", 0.1343, 0.3383, 0.8258], ["N", 0.7874, 0.765, 0.6199], ["Si", 0.0919, 0.3782, 0.5698], ["N", 0.607, 0.6731, 0.5901], ["Si", 0.0416, 0.1709, 0.6923], ["O", 0.13, 0.089, 0.7087], ["Sr", 0.8414, 0.2839, 0.8417], ["Sr", 0.2807, 0.4985, 0.6159], ["O", 0.4829, 0.9504, 0.8787], ["Si", 0.0267, 0.4937, 0.8081], ["O", 0.7461, 0.5224, 0.5206], ["N", 0.4672, 0.7196, 0.8116], ["O", 0.0641, 0.8988, 0.8173], ["Si", 0.0881, 0.6792, 0.9449], ["Si", 0.5819, 0.3315, 0.8838], ["O", 0.2704, 0.9509, 0.886], ["O", 0.877, 0.1825, 0.8999], ["Si", 0.8211, 0.05, 0.7863], ["Si", 0.8295, 0.1234, 0.6604], ["O", 0.9992, 0.2242, 0.9536], ["Si", 0.6799, 0.0966, 0.5528], ["N", 0.7889, 0.5839, 0.8553], ["Sr", 0.7345, 0.8619, 0.8409], ["O", 0.6839, 0.3333, 0.7289], ["Sr", 0.9906, 0.9152, 0.7071], ["O", 0.6418, 0.1044, 0.5952], ["Si", 0.9303, 0.4908, 0.9439], ["Sr", 0.5177, 0.9971, 0.9426], ["O", 0.6878, 0.111, 0.7302], ["O", 0.8361, 0.7696, 0.6961], ["O", 0.5739, 0.126, 0.529], ["Si", 0.5834, 0.1323, 0.483], ["N", 0.6109, 0.8903, 0.6056], ["O", 0.7646, 0.1895, 0.545], ["N", 0.7046, 0.7196, 0.4918], ["O", 0.3589, 0.7799, 0.8691], ["N", 0.9262, 0.1091, 0.6929], ["O", 0.2744, 0.6394, 0.8244], ["O", 0.8585, 0.5184, 0.7084], ["O", 0.5001, 0.4156, 0.9084], ["O", 0.7854, 0.434, 0.8015], ["O", 0.4833, 0.6202, 0.9321], ["Sr", 0.6772, 0.3429, 0.5118], ["N", 0.1738, 0.8599, 0.4955], ["Si", 0.385, 0.6768, 0.8431], ["O", 0.788, 0.2628, 0.9575], ["O", 0.8941, 0.7108, 0.888], ["Sr", 0.0219, 0.8608, 0.8825], ["Si", 0.0532, 0.6482, 0.7496], ["Sr", 0.4043, 0.877, 0.6414], ["N", 0.0533, 0.5471, 0.9422], ["O", 0.394, 0.7284, 0.5904], ["Si", 0.4804, 0.4008, 0.5714], ["N", 0.3038, 0.1519, 0.577], ["O", 0.1515, 0.0868, 0.9193], ["O", 0.8282, 0.5655, 0.9318], ["O", 0.3804, 0.8628, 0.5184], ["N", 0.8975, 0.7591, 0.8187], ["Si", 0.4065, 0.3036, 0.4908], ["Sr", 0.4009, 0.1583, 0.6518], ["O", 0.6321, 0.2365, 0.9113], ["O", 0.2063, 0.4134, 0.6767], ["Sr", 0.9986, 0.7503, 0.4925], ["Sr", 0.2643, 0.6004, 0.7049], ["Si", 0.5134, 0.6602, 0.6798], ["O", 0.31, 0.2228, 0.4824], ["N", 0.3315, 0.1601, 0.7205], ["O", 0.0063, 0.5768, 0.8442], ["N", 0.0781, 0.2383, 0.6517], ["Sr", 0.5147, 0.1011, 0.8355], ["N", 0.1111, 0.1048, 0.9914], ["O", 0.0117, 0.7737, 0.7577], ["Si", 0.8543, 0.0547, 0.9114], ["O", 0.9967, 0.9233, 0.5313], ["N", 0.57, 0.5225, 0.4798]]}, "definitions": "The barrier for holes is the channel's valence edge less the insulator's, and that for electrons is the insulator's conduction edge less the channel's. By our own rule, the glass's valence edge passes over one filled level for every 20 anions, which in oxides usually puts it 0.2 to 0.7 eV under the highest, and with nitrogen can put it further. Its conduction edge passes over up to as many empty levels that are spread over fewer than ten atoms.", "notes_on_the_results": {"caveats": ["The channel has next to no gap in this calculation, and any that the real one has would lower the barrier for electrons."]}, "run_times": ["r²SCAN and HSE06 on the channel's crystal in our DFT code (8 atoms): 296 s on 16 vCPUs (Intel Xeon).", "melt, quench and vibrations of the glass with PET-MAD, 6 runs (115 atoms): 3,086 to 3,284 s each on 4 vCPUs (AMD EPYC).", "r²SCAN relaxation of the glass in our DFT code, 6 runs (115 atoms): 226 to 850 s each on 16 vCPUs (AMD EPYC, Intel Xeon).", "levels of the glass in our DFT code, once with HSE06 and twice with dielectric-dependent PBE0, 6 runs (115 atoms): 249 to 459 s each on 16 vCPUs (AMD EPYC, Intel Xeon).", "melt and quench of the insulator on the channel with PET-MAD, 10 runs (285 atoms): 802 to 4,012 s each on 16 vCPUs (AMD EPYC, Intel Xeon).", "r²SCAN relaxation of the stack in our DFT code, 10 runs (285 atoms): 461 to 1,709 s each on 16 vCPUs (AMD EPYC, Intel Xeon)."]}